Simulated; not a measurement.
{"formula": "BaSrIr2N2", "space_group": "P-4m2", "property": "Bader charges", "method": {"name": "r²SCAN, with Bader's analysis of the density", "program": "our DFT code", "known_error": "In our tests on over 100 crystals, our DFT code's and VASP's mean charges of an element differed by 0.01 e in the median, and by about 0.3 e at most, in perchlorates, where our DFT code's match a calculation with all the electrons."}, "notes": ["A Bader charge is not an oxidation state: in a salt it's usually smaller, and in an alloy it also counts how the atoms share the space.", "Our own script averages the atoms' charges, and gives any maximum of the density on a bond between two like atoms of a non-metal or metalloid to those atoms.", "Electrons between the atoms, as in an electride, count as an atom's unless the density has a maximum there.", "The values leave out spin–orbit coupling."], "values": {"mean_charges_e": {"Ba": 1.36, "Sr": 1.47, "Ir": -0.14, "N": -1.28}, "mean_basin_volumes_Å3": {"Ba": 24.0, "Sr": 17.1, "Ir": 26.0, "N": 12.3}}, "structure": {"cell": {"a": 3.765, "c": 8.302}, "sites": [["Ba", "1a", 0, 0, 0], ["Sr", "1d", 0, 0, 0.5], ["Ir", "2f", 0.5, 0.5, 0.2654], ["N", "2g", 0, 0.5, 0.2654]], "relaxed_in": "r²SCAN", "starting_structure": "a calculated one from the Open Quantum Materials Database"}, "ground_state": {"method": "r²SCAN", "program": "our DFT code", "energy_above_hull_meV_per_atom": 20, "magnetic_order": "none"}, "run_times": {"this_property": ["Our DFT code, r²SCAN single point with Bader charges (6 atoms, 726 k-points): 17 s on 4 vCPUs (AMD EPYC)."]}}